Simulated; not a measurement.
{"formula": "RbTlS4", "space_group": "P1", "property": "refractive index and optical absorption", "method": {"name": "r²SCAN+rVV10 by independent particles, moved to HSE06's gap, without excitons, local fields, phonons or spin–orbit coupling", "program": "dft", "known_error": "In our tests on 54 crystals with direct gaps over 1.2 eV, it missed the refractive index measured below the gap by 3% on average, while Abbe numbers were about a quarter too high, and absorption near the edge was often only half the measured."}, "notes": ["Local fields, which are strong in a molecule or a molecular ion, would lower the index most along its bonds, and can halve the birefringence. If p, d or f levels of Tl form a band edge, spin–orbit coupling mixes them, which can brighten a weak or forbidden transition, though not one that parity forbids.", "The onsets share the error of HSE06's gap. In our tests on 56 compounds of Tl, Pb or Bi, HSE06 without spin–orbit coupling missed the measured gap by 0.5 eV on average, and was usually too wide.", "Coordinates of k are in the reciprocal axes of the conventional cell.", "The remaining notes are on the crystal's structure and ground state.", "The gap in r²SCAN+rVV10 is typically 20 to 30% too narrow, by our tests.", "With spin–orbit coupling a gap in r²SCAN+rVV10 is usually too narrow, so it needn't be nearer the real one than the gap without."], "caution": "Some of these results are doubtful; see the notes after them.", "values": {"refractive_index_at_long_wavelengths": 2.35, "electronic_permittivity": 5.54, "refractive_index_at_589_nm": 2.6, "refractive_index_at_589_nm_by_polarisation": {"at 42° from b": 2.4, "at 40° from a": 2.57, "at 51° from c": 2.82}, "birefringence_at_long_wavelengths": 0.326, "birefringence_at_589_nm": 0.419, "abbe_number": null, "onset_of_direct_absorption_at_1_per_μm_eV": 2.6, "onset_above_band_gap_eV": 0.13, "onset_of_direct_absorption_at_10_per_μm_eV": 2.75, "direct_absorption_at_589_nm_per_μm": 0, "efficiency_of_an_ideal_solar_cell_0.5_μm_thick_by_direct_absorption_percent": 9.9}, "structure": {"cell": {"a": 5.078, "b": 5.203, "c": 6.648, "alpha": 84.3, "beta": 82.47, "gamma": 79.26}, "sites": [["Rb", "1a", 0, 0, 0], ["Tl", "1a", 0.1638, 0.3723, 0.426], ["S", "1a", 0.4666, 0.7496, 0.6213], ["S", "1a", 0.4981, 0.4451, 0.8491], ["S", "1a", 0.5657, 0.5825, 0.1158], ["S", "1a", 0.8315, 0.8651, 0.5332]], "relaxed_in": "r²SCAN+rVV10", "starting_structure": "a calculated one from the Alexandria database"}, "ground_state": {"method": "r²SCAN+rVV10", "program": "dft", "energy_above_hull_meV_per_atom": 33, "magnetic_order": "none"}, "notes_on_the_results": {"notes": ["Every transition is moved up by 0.58 eV, which makes the least direct gap 2.60 eV, as in HSE06. The band gap in HSE06 is 2.47 eV, and without phonons nothing is absorbed between the two.", "The transition across r²SCAN+rVV10's least direct gap, at a point near k = (0.33, 0.05, 0.41), is weak: its Kane energy 2|p|²/m is 0.65 eV, as a mean over polarisations. No transition at that point up to 3.0 eV higher has a mean Kane energy of 1 eV.", "The polarisations' onsets lie close together: their spread, from where one reaches 1 per μm to where all do, is 0.04 eV.", "Up to 10 eV, the mean ε₂, smoothed by 0.1 eV, has 5 peaks, of which the lowest in energy and the most prominent are 5.2 at 3.4 eV, 5.5 at 4.7 eV, 5.7 at 6.0 eV and 5.0 at 8.8 eV.", "The mean index rises by 0.3795 from 656 to 486 nm, for an Abbe number of 4.2, which doesn't count, since the crystal absorbs at or near those wavelengths.", "Sunlight (AM1.5G) offers 6.6 mA/cm² above the band gap of 2.47 eV, of which a film 500 nm thick on a mirror, with no reflection at its front, absorbs 5.0 by direct transitions. With only the radiative loss of a perfect absorber with that gap, a film's efficiency would be 9.9%.", "Spin–orbit coupling, which is left out, narrows the least direct gap by 0.10 eV, and may move the onsets by as much."]}, "run_times": {"this_property": ["HSE06 single point with band energies (6 atoms, 60 k-points, bands at 11 k-points): 22 s on 16 vCPUs (Intel Xeon).", "r²SCAN+rVV10 single point with independent-particle optics (6 atoms, 108 k-points, 54 bands, k·p interpolation between the k-points): 70 s on 4 vCPUs (Intel Xeon).", "r²SCAN+rVV10 single point with independent-particle optics (6 atoms, 108 k-points, 1 k-point for the optics, 12 empty bands): 35 s on 4 vCPUs (Intel Xeon).", "Together these used 13 vCPU-minutes."]}}